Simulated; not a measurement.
{"formula": "Sr2FeAl3O8", "space_group": "P2_1", "property": "band gap and magnetic moments under pressure", "method": {"name": "r²SCAN+U (U = 2.5 eV on Fe), from cells of slightly less and more volume with the shape and atoms relaxed, at 0 K", "program": "dft", "known_error": "In our tests of r²SCAN on nine mostly stiff crystals without moments, the gap's dE/d ln V was on average 1.0 eV from the measured one and its dE/dP 7 meV per GPa, though a soft crystal's error per GPa can be many times that, and those tests say nothing of a magnet's slopes."}, "notes": ["The remaining notes are on the crystal's structure and ground state.", "In our tests on oxides, the gap in r²SCAN with a U missed measured ones by 0.5 eV on average, and was about as often too wide as too narrow.", "r²SCAN+U can choose the wrong magnetic order, or give one to a crystal that really has none."], "caution": "Some of these results are doubtful; see the notes after them.", "structure": {"cell": {"a": 5.251, "b": 8.865, "c": 8.473, "beta": 93.91}, "sites": [["Sr", "2a", 0.194, 0, 0.0315], ["Sr", "2a", 0.2528, 0.0095, 0.4869], ["Fe", "2a", 0.2941, 0.3362, 0.8093], ["Al", "2a", 0.1934, 0.6746, 0.3257], ["Al", "2a", 0.2166, 0.6808, 0.7104], ["Al", "2a", 0.2759, 0.3485, 0.205], ["O", "2a", 0.0503, 0.8009, 0.8318], ["O", "2a", 0.0933, 0.4981, 0.7323], ["O", "2a", 0.0995, 0.1588, 0.7888], ["O", "2a", 0.1118, 0.7296, 0.5155], ["O", "2a", 0.3414, 0.4977, 0.3378], ["O", "2a", 0.365, 0.4044, 0.0172], ["O", "2a", 0.3834, 0.8247, 0.268], ["O", "2a", 0.4471, 0.1833, 0.2643]], "relaxed_in": "r²SCAN+U (U = 2.5 eV on Fe)", "starting_structure": "a calculated one from the Materials Project"}, "values": {"gap_slope_with_pressure_meV_per_GPa": null, "gap_slope_with_log_volume_eV": null, "least_direct_gap_slope_with_log_volume_eV": null, "log_moment_slope_with_log_volume": 0.02, "hydrostatic_bulk_modulus_GPa": 75.7}, "ground_state": {"method": "r²SCAN+U", "program": "dft", "energy_above_hull_meV_per_atom": 22, "band_gap_eV": 3.63, "magnetic_order": "antiferromagnetic", "kind_of_order_is_decided_in_this_method": false}, "notes_on_the_results": {"notes": ["With 2% less and more volume (steps of 0.02 in ln V), and the shape and atoms relaxed, in the same magnetic order, the pressure changes by +1.57 and −1.46 GPa, which is a bulk modulus of 75.7 GPa. Each 1% of volume changes a by 0.17%, b by 0.39% and c by 0.44%, and the angles too.", "The r²SCAN+U gap changes by −38 meV when squeezed and by +24 meV when stretched. Those make no single slope. The squeezed side alone gives a dE/d ln V of 1.90 eV and the stretched side 1.18, and neither counts as a result.", "The least direct gap changes by −38 meV when squeezed and by +25 meV when stretched. Those make no single slope. The squeezed side alone gives a dE/d ln V of 1.90 eV and the stretched side 1.24, and neither counts as a result.", "The integral of the spin density's size, which is 0.36 μB per atom, changes by −0.04% when squeezed and by +0.04% when stretched, so d ln m/d ln V is 0.02.", "The remaining notes are on the crystal's structure and ground state.", "The magnetic order is undecided, since the lowest states are too close to rank with confidence.", "The gap depends on the order: in r²SCAN+U and on the same k-points, another state, with a net moment of 5.0 μB per formula unit, has a gap that is 0.11 eV narrower."]}, "run_times": {"this_property": ["r²SCAN+U relaxation in a fixed cell, 7 runs (28 atoms, 108 k-points, spin-polarised): from 73 s (3 steps) to 3.1 min (5 steps) on 16 vCPUs (AMD EPYC), summing to 14 min.", "r²SCAN+U single point with band energies, 3 runs (28 atoms, 108 k-points, spin-polarised): from 97 s (bands at 85 k-points) to 1.7 min (bands at 83 k-points) on 16 vCPUs (AMD EPYC), summing to 5.0 min.", "Together these used 5.0 vCPU-hours."]}}